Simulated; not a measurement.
{"title": "Selective deposition: Ru(EtCp)₂ [bis(ethylcyclopentadienyl)ruthenium] on a layer of the inhibitor phenol on bare Ru(0001)", "layer": {"each_molecule_binds_by": "phenol → C₆H₅O* + ½ H₂", "molecules_in_the_full_cell": 4, "molecules_per_nm2": 2.5, "note": "The layer is taken as given here, whether or not it would form and last at a process's temperature."}, "notation": "A star marks what is bound to the surface, and an inhibitor's group is written as its formula in square brackets.", "series": [{"series": "Selective deposition: Ru(EtCp)₂ [bis(ethylcyclopentadienyl)ruthenium] on a layer of phenol on each surface", "what_changes": "the surface"}, {"series": "Selective deposition: each precursor on a layer of phenol on bare Ru(0001)", "what_changes": "the precursor"}, {"series": "Selective deposition: Ru(EtCp)₂ [bis(ethylcyclopentadienyl)ruthenium] on a layer of each inhibitor on bare Ru(0001)", "what_changes": "the inhibitor"}], "method": {"slab": "The slab was cut from the bulk crystal, with 4 atomic layers. The lowest 2 are held at the bulk's places. Its pattern was then repeated in a wider cell. Learned potentials proposed the layer's packing. For this record DFT relaxed all but the 50 held atoms of the slab's 148 (Ru₁₀₀C₂₄H₂₀O₄), in a periodic cell of 13.49 by 13.49 Å at 120° (1.57 nm²) that is 27.5 Å high. Those atoms and that height are the full layer's.", "dft": "Plane-wave PAW DFT, with a cutoff of 540 eV (around which the plane waves fade out), a 2×2 mesh of k-points shifted from Γ by 0.5 and 0.5 of a step, Gaussian smearing of 0.2 eV and a dipole correction. Each gas is one molecule in a box, at the same cutoff. Structures were converged on r²SCAN+rVV10's own forces, to 0.05 eV/Å, or at worst 0.1, unless a doubt says otherwise, by our optimiser, in which a learned potential only chooses the next point. Each energy is then a single point with a search for lower electronic states, magnetic ones included. The values in optB88-vdW and rev-vdW-DF2 are such single points on r²SCAN+rVV10's structures, and not those methods' own minima or saddles.", "search": "The structures were proposed by the potential PET-MAD (PET-MAD-S 1.6, learned from r²SCAN without spin), with D3(BJ) added. For binding, the whole precursor was dropped on the layer from up to 32 starts, and the lowest were briefly annealed with the layer. A reaction's own start counts as bound too, unless the potential's way in to it has a hump that would hinder it. A lower start behind such a hump is noted, or listed as a reaction if it binds by over 1.8 eV. Each search's energies count from the lowest, in DFT, of a few forms of the layer alone, among them any lower one that it had itself made. These reactions were searched, unless a note says otherwise: the sort that is fastest on the clean face and up to two others, at the roomiest places that the layer leaves, and the likeliest of a few sorts of attack on the inhibitor. For each, the precursor was lowered into the layer from up to 32 starts, held with its bonds half made, and annealed. The lowest structures were climbed to saddles, or scanned along those bonds. Where the top was low, the precursor was also drawn back out by stages, to look for a higher point on its way in. DFT then converged the best path's top and its products, but didn't follow the path between them. A saddle has a negative curvature in DFT along the reacting bonds, and may have soft unstable motions besides. Where none was reached, the top is a structure that springs held, without the springs' energy, which can lie above or below the true saddle. Where the way in has a top too, the values are for the one whose free energy at 500 K is estimated to be higher, and each rate takes whichever is higher by its own method and temperature. A second learned potential also annealed some of the best structures, and its structure is used where DFT found that clearly lower. A lower pose or path, or another reaction altogether, may exist.", "states": "All of these are r²SCAN+rVV10's, unless a key names another method. An atom's number is its place in the cell, and a bonded neighbour is any atom within about 1.3 times the sum of the covalent radii, which at a saddle can be a mere contact. Energies count from the surface before the step, with any arriving gas far away. The dipole is the whole cell's, and is positive where its positive end is on top. The room above a site is the mean distance to the inhibitors' nearest heavy atom from points 1.5, 3 and 4.5 Å above it, each counted up to 6 Å. Positions are those of the precursor and the atoms that hold it, with the vacuum along +z.", "rates": "Rates are by transition-state theory, from each named method's energies on r²SCAN+rVV10's structures, with a value for each temperature. The spread is the range of the methods' logarithms. rev-vdW-DF2 and optB88-vdW are close kin, so their agreement shows little. Gases are ideal, with their translation, rigid rotation, symmetry number and spin. Estimated vibrations come from a rule of ours, which turns a gas's rigid motions into soft vibrations and is fitted to calculated ones, so their prefactors are only typical ones. On 919 calculated states, most of them outside that fit, it misses the free energy's thermal part by 12% on average (about 13-fold in a rate at 280 °C), and by far more with bulky ligands, so it's shifted to match a like calculated state where there is one. For a bulky precursor that is bonded or reacting on an insulator's layer, that shift instead comes from fits of ours to how tightly its structure is held, made on about 4,000 calculated states. With each face left out in turn, they miss those states' thermal part by 5% on average (about threefold in a rate at 250 °C). They're less sure in the most crowded states, and at a top that is no saddle. On a conductor's layer the same fits are used, and are less sure, since they were made on insulators. They're corrected there by half of their mean miss on the clean face, for that precursor or else for others. Every site is taken to cover 0.2 nm², to match the calculated one, to ignore its neighbours and to trap each molecule that strikes it while it's empty. Desorption follows from that by detailed balance. “At once” marks a constant over kT/h, about 10¹³ s⁻¹, where this theory fails and no spread is given. A reaction's rate is how fast an unreacted site is converted for good, if that were its only reaction. A product can fall back until its by-product leaves, or until a further step uses it up, which is assumed to take a second. Only the time that a site spends unreacted is counted, so a rate can exceed that step's. An H atom that splits off an arriving molecule on a metal is assumed not to return. The rate includes the wait for a molecule, so it can't exceed the collisions, and methods that all reach that limit may still differ on the barrier. Tunnelling, other conformers and a weakly bound molecule's free gliding are left out, so the spread isn't the whole error. These are single steps on an ideal face, and not rates of growth."}, "known_errors": ["This method's transition states missed our check against measurements: r²SCAN+rVV10 put 18 of 19, mostly of small molecules on silicon and metals, lower against the gas than experiments do, and was off by 0.38 eV on average (76% of their mean size, or 3.7 decades in a rate at 250 °C), and rev-vdW-DF2 by 0.30 eV (59%). A second check judged r²SCAN+rVV10's mean errors by pass marks that we fixed beforehand. Its measurements are mostly of small molecules, and its desorptions mostly of weakly bound ones, near 200 K. The 55 free-energy barriers to desorption from metals were 22% off, mostly too high, which passes, but is no better than guessing one value for all (rev-vdW-DF2 was 30% off, mostly too low, and misses). Without Au and Ag r²SCAN+rVV10's error is 32%, which would miss. The 31 on bare oxides and graphite were 18% off, which passes (rev-vdW-DF2 was 29% off, and misses). The 20 prefactors of desorption were 1.5 decades off, mostly too high, which only just passes, but is no better than guessing one value for all. The 16 free-energy barriers to a first reaction on metals were 26% off, mostly too low, which misses (rev-vdW-DF2 was 26% off, mostly too low, and misses). The 14 free-energy barriers to a layer's decomposition on metals were 51% off, mostly too high, which misses, and is no better than guessing one value for all (rev-vdW-DF2 was 50% off, and misses). The worst was four times too high, in a perfect layer that left its fragments no free site, and 3 more layers gave no value. The 10 chances that a precursor reacts at a collision were 4.2 decades off, too high in 8, which misses, and is no better than guessing one value for all (rev-vdW-DF2 was 4.0 decades off, too high in 8, and misses). About half of those references are our estimates from the dose that saturates a face, whereas the calculation is for its best site. The 12 chances that H₂ or CH₄ reacts at a collision with a metal were 1.6 decades off, too high in 12, which passes (rev-vdW-DF2 was 1.0 decades off, too high in 10, and passes). The 43 full layers' densities were 27% off, which misses. On metals the outcome was right for 42 of 43 molecules that react on heating, and 18 of 27 that leave whole, which misses. Another 5 of its slowest cases hadn't ended. No rate was checked for a precursor of Mo, Ru or Hf, on a native oxide, or for any precursor on a layer.", "The layer is one packing in a small periodic cell, on an ideal slab, and a missing molecule repeats in every cell. A real layer has a range of gaps, and boundaries and dirt, and can spread aside to make room. A co-reactant can also change it, as by hydrolysing a silane's remaining ligands. So these numbers don't say whether a real film grows. No barrier in a layer has been checked against a measurement.", "Forty cases on layers were searched again, from another seed and with twice the effort. In r²SCAN+rVV10, 76 bound states moved by 0.06 eV on average (5% of the binding), and three were lower by 0.2 to 0.9 eV. 126 reactions' tops moved by 0.15 eV (13% of their mean distance from the gas's level): 12 were lower by 0.2 to 1.3 eV, and 14 higher by 0.2 to 1.0. So the fastest rate at 250 °C moved over a hundredfold on 17 of 75 faces. Both searches share their potentials and their rules for sites, and can miss the same path.", "Outside the rates, energies are electronic ones, extrapolated to no smearing, with no zero-point, thermal or entropy terms and no spin–orbit coupling. They hold for this slab and coverage, and the slab's size wasn't varied for this case.", "These are calculated steps on ideal slabs, and no forecast of whether or where a film grows, even where the methods agree. A rule that we built on such steps called 22 of 50 published cases of selective deposition rightly (44%), where always saying “no selectivity” gets 25."], "on_the_full_layer": {"the_layer_alone": {"room_above_the_roomiest_site_Å": 2.9, "work_function_eV": 3.78, "dipole_e_Å": 1.14}, "binding": {"value": {"quantity": "adsorption energy of the whole precursor, which is negative where it binds", "eV": {"r²SCAN+rVV10": -0.96, "optB88-vdW": -1.11, "rev-vdW-DF2": -0.83}, "agreement": "The slab's 3 methods with dispersion agree on the sign, and span 0.28 eV, or 29% of r²SCAN+rVV10's value."}, "held_by": "no bond or hydrogen bond, going by distances", "shortest_distances_Å": {"its H to an inhibitor's O": 2.24}, "height_of_its_Ru_above_the_undisturbed_layer's_highest_heavy_atom_Å": 3.8, "bader_charge_of_the_bound_molecule_e": 0.0}, "reactions": [{"sort": "scission of one of its C–H bonds", "equation": "Ru(EtCp)₂ → C₁₄H₁₇Ru* + H*, by C–H scission", "outcome": "DFT converged a saddle, which in the learned potential leads from the whole precursor to the products.", "doubts": ["Some of these results are doubtful; see the notes after them."], "values": [{"quantity": "energy of the saddle, from the layer and the gas apart", "eV": {"r²SCAN+rVV10": 1.79, "optB88-vdW": 1.33, "rev-vdW-DF2": 1.8}, "agreement": "The slab's 3 methods with dispersion agree on the sign, and span 0.47 eV, or 26% of r²SCAN+rVV10's value."}, {"quantity": "barrier, from the bound precursor to the saddle", "eV": {"r²SCAN+rVV10": 2.75, "optB88-vdW": 2.44, "rev-vdW-DF2": 2.63}, "agreement": "The slab's 3 methods with dispersion span 0.31 eV, or 11% of r²SCAN+rVV10's value."}, {"quantity": "that top less the same reaction's on the clean face, each from its own reactants apart, in its own cell and at its own best site, which needn't be the same one", "eV": {"r²SCAN+rVV10": 4.74, "optB88-vdW": 3.73, "rev-vdW-DF2": 4.32}, "agreement": "The slab's 3 methods with dispersion agree on the sign, and span 1.01 eV, or 21% of r²SCAN+rVV10's value."}, {"quantity": "reaction energy with all the products on the surface, from the layer and the gas apart", "eV": {"r²SCAN+rVV10": 0.94, "optB88-vdW": 0.63, "rev-vdW-DF2": 1.05}, "agreement": "The slab's 3 methods with dispersion agree on the sign, and span 0.42 eV, or 45% of r²SCAN+rVV10's value."}], "states": [{"state": "the reaction's top", "energy_eV": 1.79, "lengths_Å": {"C153–H160": 1.57, "H160–Ru82": 1.68, "C153–Ru77": 3.26}, "height_of_its_Ru_above_the_undisturbed_layer's_highest_heavy_atom_Å": 3.2, "bonded_neighbours_Å": {"Ru77": "9 Ru at 2.53 to 2.71", "Ru82": "H160 1.68, C153 2.30, 9 Ru at 2.57 to 2.76", "C153": "H162 1.09, H161 1.09, C152 1.52, Ru82 2.30", "H160": "Ru82 1.68"}, "bader_charges_e": {"Ru77": 0.01, "Ru82": 0.12, "C153": -0.2, "H160": -0.05}, "work_function_eV": 3.86, "dipole_e_Å": 1.09}, {"state": "the products on the surface", "energy_eV": 0.94, "lengths_Å": {"C153–H160": 2.76, "H160–Ru82": 1.79, "C153–Ru77": 2.35}, "height_of_its_Ru_above_the_undisturbed_layer's_highest_heavy_atom_Å": 3.2, "bonded_neighbours_Å": {"Ru77": "H161 1.91, C153 2.35, 9 Ru at 2.56 to 2.75", "Ru82": "H160 1.79, C153 2.19, 9 Ru at 2.56 to 2.84", "C153": "H162 1.09, H161 1.15, C152 1.53, Ru82 2.19, Ru77 2.35", "H160": "Ru82 1.79, Ru83 1.81, Ru87 1.96"}, "bader_charges_e": {"Ru77": 0.09, "Ru82": 0.2, "C153": -0.27, "H160": -0.23}, "work_function_eV": 3.88, "dipole_e_Å": 1.07}], "positions_Å": {"the reaction's top": "Ru77 9.45 0.75 12.27; Ru82 8.09 3.02 12.36; Ru149 6.37 3.40 17.74; C150 5.26 3.18 15.87; C151 6.02 1.99 16.10; C152 7.04 1.42 15.16; C153 7.95 2.49 14.59; C154 5.59 1.42 17.33; C155 4.54 2.24 17.85; C156 4.33 3.33 16.95; H157 5.36 3.88 15.06; H158 7.61 0.63 15.65; H159 6.46 0.87 14.36; H160 6.92 3.09 13.57; H161 9.00 2.19 14.61; H162 7.84 3.40 15.19; H163 5.96 0.51 17.77; H164 4.00 2.06 18.77; H165 3.63 4.13 17.06; C166 7.73 3.41 19.44; C167 8.48 3.77 18.27; C168 9.71 3.11 17.75; C169 9.73 1.59 17.90; C170 7.89 4.98 17.76; C171 6.81 5.36 18.60; C172 6.71 4.39 19.65; H173 7.92 2.56 20.07; H174 9.84 3.37 16.69; H175 10.58 3.54 18.27; H176 8.85 1.15 17.42; H177 9.72 1.30 18.95; H178 10.63 1.17 17.45; H179 8.23 5.51 16.88; H180 6.17 6.22 18.47; H181 5.99 4.39 20.45"}, "notes_on_the_results": {"doubts": ["The search moved inhibitors by up to 4.7 Å across the face, and the energies include that. No barrier to those moves was calculated, so the layer may block more than this shows."]}}, {"sort": "an attack at the O that anchors the inhibitor, with a ligand going to the face's Ru", "equation": "[C₆H₅O]* + Ru(EtCp)₂ → EtCp* + [C₆H₅O]Ru(EtCp)*", "outcome": "Its products didn't keep their bonds as DFT relaxed them."}], "not_searched": ["The clean face's reaction Ru(EtCp)₂ → Ru(EtCp)* + EtCp* wasn't searched here."], "rates": {"celsius": [150, 250, 350], "gas_pressure_Pa": 10, "log10_collisions_with_a_site_per_second": [4.2, 4.1, 4.1], "the_whole_molecule": {"vibrations": "estimated", "entropy_of_adsorption_J_per_mol_K_at_250_C_and_1_bar": -198, "desorption": {"log10_prefactor_per_second_at_250_C": 18.2, "arrhenius_activation_energy_eV_at_250_C": {"r²SCAN+rVV10": 0.84, "rev-vdW-DF2": 0.72, "optB88-vdW": 1.0}, "log10_rate_constant_per_second": {"r²SCAN+rVV10": [8.2, 10.1, 11.4], "rev-vdW-DF2": [9.7, 11.3, 12.4], "optB88-vdW": [6.3, 8.6, 10.2], "spread": [3.4, 2.7, 2.2]}}, "log10_share_of_sites_taken_if_it_did_not_react": {"r²SCAN+rVV10": [-4.0, -6.0, -7.3], "rev-vdW-DF2": [-5.5, -7.2, -8.3], "optB88-vdW": [-2.2, -4.5, -6.1], "spread": [3.3, 2.7, 2.2]}}, "reactions": [{"equation": "Ru(EtCp)₂ → C₁₄H₁₇Ru* + H*, by C–H scission", "note": "By r²SCAN+rVV10 at 150 °C its H could return within a second, so its rate holds only if that H is carried off.", "vibrations": "estimated", "over_its_transition_state_from_the_bound_molecule": {"log10_prefactor_per_second_at_250_C": 12.4, "arrhenius_activation_energy_eV_at_250_C": {"r²SCAN+rVV10": 2.54, "rev-vdW-DF2": 2.42, "optB88-vdW": 2.23}, "log10_rate_constant_per_second": {"r²SCAN+rVV10": [-17.9, -12.1, -8.1], "rev-vdW-DF2": [-16.4, -10.9, -7.2], "optB88-vdW": [-14.1, -9.1, -5.6], "spread": [3.8, 3.0, 2.5]}}, "log10_reverse_rate_constant_per_second": {"r²SCAN+rVV10": [2.9, 4.8, 6.1], "rev-vdW-DF2": [4.0, 5.7, 6.8], "optB88-vdW": [4.7, 6.3, 7.3], "spread": [1.8, 1.5, 1.2]}, "log10_chance_that_a_colliding_molecule_reacts_before_it_leaves": {"r²SCAN+rVV10": [-26.0, -22.2, -19.5], "rev-vdW-DF2": [-26.1, -22.3, -19.6], "optB88-vdW": [-20.5, -17.7, -15.8], "spread": [5.6, 4.6, 3.8]}, "log10_rate_per_site_per_second": {"r²SCAN+rVV10": [-21.8, -18.0, -15.4], "rev-vdW-DF2": [-22.0, -18.1, -15.5], "optB88-vdW": [-16.3, -13.6, -11.7], "spread": [5.7, 4.5, 3.8]}}]}}, "on_the_layer_with_one_molecule_missing": {"the_layer_alone": {"room_above_the_roomiest_site_Å": 4.2, "work_function_eV": 3.97, "dipole_e_Å": 1.01}, "binding": {"origin": "It was proposed on the full layer, and DFT began from that layer's structures less the missing molecule, since the search here had found nothing as low.", "value": {"quantity": "adsorption energy of the whole precursor, which is negative where it binds", "eV": {"r²SCAN+rVV10": -1.11, "optB88-vdW": -1.14, "rev-vdW-DF2": -0.88}, "agreement": "The slab's 3 methods with dispersion agree on the sign, and span 0.26 eV, or 23% of r²SCAN+rVV10's value."}, "held_by": "no bond or hydrogen bond, going by distances", "shortest_distances_Å": {"its H to the face's Ru": 2.14}, "height_of_its_Ru_above_the_undisturbed_layer's_highest_heavy_atom_Å": 2.6, "bader_charge_of_the_bound_molecule_e": -0.03}, "reactions": [{"sort": "scission of one of its C–H bonds", "equation": "Ru(EtCp)₂ → C₁₄H₁₇Ru* + H*, by C–H scission"}], "not_searched": ["No further reaction was searched, since in the learned potential the precursor reacts freely with the face itself."], "rates": {"celsius": [150, 250, 350], "gas_pressure_Pa": 10, "log10_collisions_with_a_site_per_second": [4.2, 4.1, 4.1], "the_whole_molecule": {"vibrations": "estimated", "entropy_of_adsorption_J_per_mol_K_at_250_C_and_1_bar": -198, "desorption": {"log10_prefactor_per_second_at_250_C": 18.2, "arrhenius_activation_energy_eV_at_250_C": {"r²SCAN+rVV10": 0.99, "rev-vdW-DF2": 0.77, "optB88-vdW": 1.03}, "log10_rate_constant_per_second": {"r²SCAN+rVV10": [6.4, 8.7, 10.2], "rev-vdW-DF2": [9.1, 10.9, 12.0], "optB88-vdW": [5.9, 8.3, 9.9], "spread": [3.2, 2.6, 2.1]}}, "log10_share_of_sites_taken_if_it_did_not_react": {"r²SCAN+rVV10": [-2.2, -4.5, -6.1], "rev-vdW-DF2": [-4.9, -6.7, -7.9], "optB88-vdW": [-1.8, -4.2, -5.8], "spread": [3.1, 2.5, 2.1]}}, "reactions": [{"equation": "Ru(EtCp)₂ → C₁₄H₁₇Ru* + H*, by C–H scission"}]}}, "run_times": ["annealing of the layer with the learned potential PET-MAD and D3(BJ), 2 runs (136 to 148 atoms): 455 to 456 s each on 16 vCPUs (AMD EPYC).", "search for the precursor's poses on the layer with the learned potential PET-MAD and D3(BJ), 2 runs (169 to 181 atoms): 889 to 1,075 s each on 16 vCPUs (AMD EPYC, Intel Xeon).", "search for the precursor's reaction in the layer with the learned potential PET-MAD and D3(BJ), 3 runs (169 to 181 atoms): 2,105 to 2,950 s each on 16 vCPUs (AMD EPYC, Intel Xeon).", "r²SCAN+rVV10 relaxation of a molecule in the DFT code, with the learned potential PET-MAD choosing the steps, 2 runs (33 atoms): 48 to 336 s each on 16 vCPUs (AMD EPYC).", "r²SCAN+rVV10 single point of a molecule in the DFT code, with a search for lower electronic states (33 atoms): 36 s on 16 vCPUs (AMD EPYC).", "r²SCAN+rVV10 relaxation, with the learned potential PET-MAD choosing the steps, 17 runs (136 to 181 atoms): 172 to 3,052 s each on 16 vCPUs (AMD EPYC, Intel Xeon).", "anneals by molecular dynamics, and relaxations with a learned potential, and not DFT, 7 runs (169 to 181 atoms): 153 to 195 s each on one shared H100.", "r²SCAN+rVV10 single point, with a search for lower electronic states, 9 runs (136 to 181 atoms): 1,936 to 7,108 s each on 16 vCPUs (AMD EPYC, Intel Xeon).", "r²SCAN+rVV10 search for a saddle in the DFT code, with the learned potential PET-MAD choosing the steps, 4 runs (169 to 181 atoms): 432 to 1,511 s each on 16 vCPUs (AMD EPYC, Intel Xeon).", "rev-vdW-DF2 single point, with a search for lower electronic states, 9 runs (136 to 181 atoms): 1,121 to 2,740 s each on 16 vCPUs (AMD EPYC, Intel Xeon).", "optB88-vdW single point, with a search for lower electronic states, 9 runs (136 to 181 atoms): 1,002 to 3,713 s each on 16 vCPUs (AMD EPYC, Intel Xeon).", "rev-vdW-DF2 single point of a molecule in the DFT code, with a search for lower electronic states (33 atoms): 32 s on 16 vCPUs (AMD EPYC).", "optB88-vdW single point of a molecule in the DFT code, with a search for lower electronic states (33 atoms): 22 s on 16 vCPUs (AMD EPYC)."]}